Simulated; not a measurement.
{"formula": "RbCuZrS3", "space_group": "Cmcm", "property": "elastic stiffness", "method": {"name": "r²SCAN, from the stresses under strains of about 1% with the atoms relaxed, at 0 K", "program": "dft", "known_error": "In our tests of r²SCAN on semiconductors and insulators without moments, the bulk modulus was typically 6% from the measured one (167 crystals), and the shear modulus 4%, mostly too high (57)."}, "notes": ["The constants are the independent ones, in Voigt's notation, with x along a and y in the plane of a and b.", "The first three moduli are a polycrystal's, as Hill's means of Reuss's and Voigt's bounds, and they give the sound speeds and the Debye temperature. The hydrostatic bulk modulus is a single crystal's, in the limit of zero pressure. The minimum conductivity is Cahill's estimate of what vibrations alone would carry in the same solid fully disordered, at high temperature, and isn't the crystal's.", "An elastically stable crystal can still have unstable vibrations.", "The remaining notes are on the crystal's structure and ground state.", "r²SCAN puts Cu's and Ag's filled d levels too high, so such a compound's gap is typically 0.6 to 1.1 eV too narrow, and can close."], "values": {"bulk_modulus_GPa": 43.6, "shear_modulus_GPa": 28.8, "young_modulus_GPa": 70.8, "poisson_ratio": 0.23, "elastically_stable": true, "elastic_constants_GPa": {"C11": 118, "C12": 19.2, "C13": 17.2, "C22": 53.3, "C23": 17.8, "C33": 145, "C44": 15.4, "C55": 35.3, "C66": 22.0}, "density_g_per_cm3": 4.09, "hydrostatic_bulk_modulus_GPa": 39.9, "bulk_modulus_bounds_GPa": [39.9, 47.2], "shear_modulus_bounds_GPa": [25.6, 32.0], "universal_anisotropy_index": 1.4, "bulk_over_shear_modulus": 1.51, "young_moduli_along_x_y_z_GPa": [110, 48.6, 138], "linear_compressibilities_along_x_y_z_per_TPa": [5.34, 15.4, 4.36], "longitudinal_sound_speed_km_per_s": 4.47, "transverse_sound_speed_km_per_s": 2.65, "mean_sound_speed_km_per_s": 2.94, "debye_temperature_K": 309, "minimum_lattice_thermal_conductivity_W_per_m_K": 0.68}, "structure": {"cell": {"a": 3.767, "b": 14.742, "c": 9.83}, "sites": [["Rb", "4c", 0, 0.2571, 0.25], ["Cu", "4c", 0, 0.5345, 0.25], ["Zr", "4a", 0, 0, 0], ["S", "4c", 0, 0.9416, 0.25], ["S", "8f", 0, 0.3841, 0.553]], "relaxed_in": "r²SCAN", "starting_structure": "a calculated one from the Alexandria database"}, "ground_state": {"method": "r²SCAN", "program": "dft", "energy_above_hull_meV_per_atom": 0, "magnetic_order": "none"}, "run_times": {"this_property": ["r²SCAN relaxation in a fixed cell for the elastic constants, 7 runs (12 atoms, 270 k-points): from 11 s (1 step) to 95 s (4 steps) on 16 vCPUs, summing to 4.1 min."]}}